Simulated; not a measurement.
{"formula": "Co2Ga", "space_group": "Pnma", "property": "Bader charges", "method": {"name": "r²SCAN, with Bader's analysis of the density", "program": "our DFT code", "known_error": "In our tests on over 100 crystals, our DFT code's and VASP's mean charges of an element differed by 0.01 e in the median, and by about 0.3 e at most, in perchlorates, where our DFT code's match a calculation with all the electrons."}, "notes": ["A Bader charge is not an oxidation state: in a salt it's usually smaller, and in an alloy it also counts how the atoms share the space.", "Our own script averages the atoms' charges, and gives any maximum of the density on a bond between two like atoms of a non-metal or metalloid to those atoms.", "Electrons between the atoms, as in an electride, count as an atom's unless the density has a maximum there.", "The remaining notes are on the crystal's structure and ground state.", "r²SCAN puts the magnetic metals Cr, Fe and Co too low in energy beside many of their compounds, so one that has been made can seem unstable, most of all where that element is among its competing phases.", "r²SCAN can give a metal moments that are too large, or that the real one lacks, and can choose the wrong order."], "values": {"mean_charges_e": {"Co": -0.08, "Ga": 0.16}, "mean_basin_volumes_Å3": {"Co": 11.7, "Ga": 12.3}}, "structure": {"cell": {"a": 5.107, "b": 3.682, "c": 7.61}, "sites": [["Co", "4c", 0.0926, 0.25, 0.2429], ["Co", "4c", 0.1405, 0.25, 0.5766], ["Ga", "4c", 0.1537, 0.25, 0.9056]], "relaxed_in": "r²SCAN", "starting_structure": "a calculated one from the Alexandria database"}, "ground_state": {"method": "r²SCAN", "program": "our DFT code", "energy_above_hull_meV_per_atom": 62, "magnetic_order": "ferromagnetic"}, "run_times": {"this_property": ["Our DFT code, r²SCAN single point with Bader charges (12 atoms, 630 k-points, spin-polarised): 6.7 min on 16 vCPUs (AMD EPYC)."]}}